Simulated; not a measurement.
{"formula": "CuP4S3Br", "space_group": "Cmce", "property": "relaxed structure and formation energy", "method": {"name": "r²SCAN+rVV10", "program": "dft", "known_error": "On crystals of molecules or chains in our tests, it missed measured formation enthalpies by 0.07 eV per atom and volumes by 3% on average. Its competing phases and elements may have used any of our builds. Put on one zero, their energies agreed within 0.13 meV per atom in nine of ten, but about one magnetic run in fifty ended in another state."}, "notes": ["A learned potential took the relaxation's first steps, and DFT finished it. No distortion of lower symmetry was looked for, except any that an order of spins or orbitals brings, so the crystal may be unstable against one.", "The hull is built from a list of measured and predicted phases of these elements, in the same method. Most of those were relaxed by a learned potential and then loosely by DFT, which in a few left the potential's cell as it was.", "In our tests the cohesive energies of 22 transition metals missed by 0.4 eV per atom on average, and a compound carries its elements' errors in proportion.", "A label such as P1 counts that element's sites, in the structure's order.", "r²SCAN binds monovalent Cu in halides too weakly against divalent Cu and the metal, by 0.3 to 0.5 eV for each Cu atom in our tests against measurement. So it makes the real CuCl, CuBr and CuI unstable, and halides with less Cu too stable.", "r²SCAN+rVV10 puts Cu's and Ag's filled d levels too high, so such a compound's gap is typically 0.6 to 1.1 eV too narrow, and can close."], "structure": {"cell": {"a": 7.532, "b": 21.944, "c": 10.105}, "sites": [["Cu", "8d", 0.1894, 0, 0], ["P", "8f", 0, 0.1202, 0.28], ["P", "8f", 0, 0.2172, 0.5328], ["P", "16g", 0.1476, 0.082, 0.4573], ["S", "8f", 0, 0.2138, 0.3234], ["S", "16g", 0.2149, 0.1577, 0.5717], ["Br", "8f", 0, 0.0298, 0.8131]], "relaxed_in": "r²SCAN+rVV10", "before_relaxation": {"source": "a calculated one from the Materials Project", "space_group": "Cmce", "cell": {"a": 7.706, "b": 22.244, "c": 10.349}, "sites": [["Cu", "8d", 0.1957, 0, 0], ["P", "8f", 0, 0.1181, 0.2859], ["P", "8f", 0, 0.2145, 0.529], ["P", "16g", 0.1438, 0.0812, 0.4591], ["S", "8f", 0, 0.2104, 0.3253], ["S", "16g", 0.2095, 0.1565, 0.5683], ["Br", "8f", 0, 0.0291, 0.8226]]}}, "values": {"formation_energy_eV_per_atom": -0.252, "energy_above_hull_meV_per_atom": 2, "cohesive_energy_eV_per_atom": 3.48, "band_gap_eV": 1.77, "gap_is_direct": false, "least_direct_gap_eV": 1.84, "density_g_per_cm3": 2.89, "volume_Å3_per_atom": 23.2, "magnetic_order": "none", "dimensions_of_bonding": 1, "is_polar": false, "nearest_neighbours_Å": {"P–S": 2.09, "Cu–P": 2.22, "Cu–Br": 2.46}, "neighbours": {"Cu": "2 P at 2.22 Å (113° apart), 2 Br at 2.46 Å and 1 Cu at 2.85 Å [CuP₂Br₂ tetrahedron, angles 105 to 113°]", "P1": "1 S at 2.10 Å and 2 P at 2.27 Å", "P2": "3 S at 2.12 Å", "P3": "1 S at 2.09 Å, 1 Cu at 2.22 Å and 2 P at 2.22 and 2.27 Å", "S1 and S2": "2 P at 2.09 to 2.12 Å (102 to 104° apart)", "Br": "2 Cu at 2.46 Å (71° apart)"}, "lowest_mixture_of_other_formulas": [{"formula": "Cu3P8S6Br3", "space_group": "Pnma", "share_of_atoms": 0.702, "formation_energy_eV_per_atom": -0.288, "structure_is_by_analogy": true}, {"formula": "PS", "space_group": "P2_1/c", "share_of_atoms": 0.246, "formation_energy_eV_per_atom": -0.182, "structure_is_by_analogy": true}, {"formula": "CuP7Br", "space_group": "P2_1/c", "share_of_atoms": 0.053, "formation_energy_eV_per_atom": -0.14, "structure_is_by_analogy": true}], "energy_above_that_mixture_meV_per_atom": 2}, "notes_on_the_results": {"notes": ["Through their 1 S, P1 and P3 each share a corner with 1 P (P–S–P 102 to 104°). Through its 3 S, P2 shares corners with 3 P (P–S–P 102 to 104°). That count leaves out Cu and Br.", "The strongest bonds, judged by their lengths, form chains, and the shortest contact between those is P–S at 3.30 Å.", "The formation energy is relative to fcc Cu, black P (measured enthalpies usually start from red P or else from white P, which lies higher), orthorhombic S₈ and solid Br₂.", "The PS in the mixture lies 24 meV per atom below a measured form, which is in space group C2/c (COD 2106562).", "Another structure of this formula, one from the Materials Project in space group P-1, lies 4 meV per atom below the crystal, which counts as a tie, and has nearly the same volume.", "The relaxed crystal is itself among the listed phases, one from the Materials Project, and the Materials Project or the COD lists a sample in its space group.", "No moments survive from a start with parallel spins.", "The band gap is indirect, from Γ to the zone-boundary point k = (0, 1, 0). At their nearest, the two edges' k-points lie 0.29 Å⁻¹ apart. The least direct gap lies at a point near k = (0, 0.48, 0). Here k is in the reciprocal axes of the conventional cell."]}, "run_times": {"relaxation_and_ground_state": ["The learned potential PET-MAD, first guess at the structure, which DFT may not use (36 atoms): 13 s on 4 vCPUs (Intel Xeon).", "r²SCAN+rVV10 single point (36 atoms, 15 k-points, spin-polarised): 11 s on 16 vCPUs (AMD EPYC).", "r²SCAN+rVV10 relaxation, 2 runs (36 atoms): 16 s (48 k-points, 2 steps) and 24 s (15 k-points, 9 steps) on 16 vCPUs (AMD EPYC).", "r²SCAN+rVV10 single point with band energies, 4 runs (36 atoms, 3×3×3 k-mesh): from 11 s (bands at 7 k-points) to 21 s (bands at 36 k-points) on 16 vCPUs (AMD EPYC), summing to 60 s.", "Together these used 30 vCPU-minutes."]}}